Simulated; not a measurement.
{"formula": "AgI", "space_group": "F-43m", "property": "relaxed structure and ground state", "method": {"name": "revPBE", "program": "dft", "in_general": "The crystal is relaxed with density functional theory in a plane-wave PAW code, using revPBE, a GGA functional, with spin. DFT starts from a learned potential's guess (PET-MAD or PET-OMat) where that lies near the starting structure, and from the starting structure too where the guess goes far. A few collinear magnetic orders are tried wherever a moment survives, and the relaxation keeps the starting symmetry unless such an order lowers it. All this is at 0 K, for perfectly ordered crystals, without zero-point energy, spin–orbit coupling, a Hubbard U or long-range dispersion forces.", "caveats": ["Spin–orbit coupling, which is left out, may narrow this gap. In our tests on 207 iodides, pooled over methods from PBE and r²SCAN to hybrids and G₀W₀, it took 0.2 eV off the gap in the median, and up to 0.5."]}, "values": {"volume_Å3_per_atom": 38.39, "density_g_per_cm3": 5.08, "formation_energy_eV_per_atom": -0.295, "band_gap_eV": 1.5, "least_direct_gap_eV": 1.5, "magnetic_order": "none"}, "structure": {"cell": {"a": 6.747}, "sites": [["Ag", "4a", 0, 0, 0], ["I", "4c", 0.25, 0.25, 0.25]], "relaxed_in": "revPBE", "starting_structure": "a measured one from the Crystallography Open Database", "before_relaxation": {"space_group": "F-43m", "cell": {"a": 6.499}, "sites": [["Ag", "4a", 0, 0, 0], ["I", "4c", 0.25, 0.25, 0.25]]}}, "measured": ["Measured at an unlisted temperature: a = 6.499 Å (Hull and Keen, Physical Review B, 1999; COD 9011693). The relaxed volume is 11.9% larger."], "notes_on_the_results": {"notes": ["Relaxed AgI: space group F-43m, 2 atoms in the primitive cell, 38.39 Å³ per atom, 5.08 g/cm³", "Neighbours: Ag has 4 I at 2.92 Å [AgI₄ tetrahedron]. I has 4 Ag at 2.92 Å.", "Formation energy: −0.295 eV per atom, from fcc Ag (space group Fm-3m) and solid I₂ (space group Cmce).", "Magnetism: no moments survive from a start with parallel spins.", "Band gap (revPBE): 1.50 eV, direct, at Γ. Spin–orbit coupling, which is left out, may narrow this gap. In our tests on 207 iodides, pooled over methods from PBE and r²SCAN to hybrids and G₀W₀, it took 0.2 eV off the gap in the median, and up to 0.5."]}, "run_times": {"this_calculation": ["revPBE single point (2 atoms, 5×5×5 k-mesh, spin-polarised): 2 s on 4 vCPUs (AMD EPYC).", "revPBE relaxation, 2 runs (2 atoms): 3 s (8×8×8 k-mesh, 4 steps) and 4 s (5×5×5 k-mesh, 7 steps) on 4 vCPUs (AMD EPYC).", "revPBE single point with band energies, 2 runs (2 atoms, 5×5×5 k-mesh): 1 s (bands at 47 k-points) and 1 s (bands at 2 k-points) on 4 vCPUs (AMD EPYC).", "Together these used 44 vCPU-seconds."]}}